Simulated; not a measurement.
{"formula": "Sr2SiO3Cl2", "space_group": "I4/m", "property": "phonon spectrum", "method": {"name": "harmonic phonons by finite displacements in r²SCAN", "program": "The DFT code for the forces and phonopy 4.13 for the interpolation, with our own scripts for the force constants and sums", "known_error": "In our tests of r²SCAN on insulators without moments, the highest optical frequency at Γ, without any longitudinal shift, was typically 1.3% from the measured one (91 crystals) and the entropy at 298 K 1.2% (62), with nine in ten within about 6 and 4%, but one soft polar mode was 30% too low."}, "notes": ["The force constants are from frozen waves at 4 distinct wavevectors, on a superlattice that is at least 18 Å across.", "The LO–TO splitting is from Born charges and ε∞ found by perturbation theory with r²SCAN.", "The optical frequencies at Γ are without the shift of the longitudinal modes.", "The sums over the modes are given whether or not the crystal survives to each temperature, and leave out anharmonicity and thermal expansion.", "An instability between the calculated wavevectors could be missed, as could a weak one to a uniform strain.", "The Debye temperature is that of a Debye spectrum with the same mean frequency, and can lie far from the usual one, which rests on the sound waves.", "The dispersion's lines are in the reciprocal axes of the conventional cell, and run from Γ up to the wave that doubles the primitive cell. A point with * is interpolated, which is least sure for the lowest branches, and can make a real mode imaginary. At ζ = 0 the longitudinal modes have their shift for that direction. Only the lowest and the highest modes are listed, and … stands for the rest.", "Wavevectors q are in the reciprocal axes of the conventional cell.", "The remaining notes are on the crystal's structure and ground state.", "The gap in r²SCAN is typically 20 to 30% too narrow, by our tests."], "structure": {"cell": {"a": 11.207, "c": 9.528}, "sites": [["Sr", "16i", 0.0823, 0.2512, 0.2304], ["Si", "8h", 0.3179, 0.4044, 0], ["O", "8h", 0.3366, 0.5508, 0], ["O", "16i", 0.1281, 0.7549, 0.3538], ["Cl", "4d", 0, 0.5, 0.25], ["Cl", "4e", 0, 0, 0.2029], ["Cl", "8h", 0.1, 0.7453, 0]], "relaxed_in": "r²SCAN", "starting_structure": "a calculated one from the Materials Project"}, "values": {"has_imaginary_modes": false, "highest_frequency_cm-1": 1064, "optical_frequencies_at_gamma_cm-1": [42, 55, 55, 61, 73, 77, 83, 92, 92, 103, 103, 104, 104, 104, 104, 105, 109, 111, 120, 127, 128, 128, 130, 130, 132, 134, 139, 139, 148, 149, 150, 150, 154, 154, 158, 160, 172, 182, 182, 189, 189, 192, 193, 195, 196, 196, 201, 201, 206, 206, 212, 212, 214, 228, 230, 230, 234, 244, 307, 307, 326, 343, 355, 361, 361, 363, 363, 409, 416, 432, 436, 459, 463, 463, 486, 486, 532, 545, 626, 626, 723, 887, 908, 908, 957, 979, 1011, 1015, 1028, 1028, 1041, 1041, 1052], "highest_longitudinal_frequency_at_gamma_cm-1": 1064, "frequencies_at_zone_boundary_cm-1": {"q = (0, 0, 1)": [29, 29, 30, 40, 55, 55, 56, 80, 80, 86, 97, 98, 98, 99, 105, 105, 105, 106, 113, 113, 116, 116, 118, 119, 129, 129, 129, 145, 145, 148, 148, 151, 158, 159, 160, 161, 162, 162, 167, 172, 175, 175, 180, 180, 187, 188, 188, 199, 199, 205, 205, 207, 214, 214, 220, 220, 220, 220, 227, 242, 242, 310, 310, 328, 350, 350, 354, 354, 357, 379, 410, 415, 439, 441, 459, 468, 468, 492, 492, 519, 551, 630, 630, 728, 885, 916, 916, 961, 979, 1011, 1011, 1019, 1048, 1048, 1050, 1050], "q = (1/2, 1/2, 0)": [30, 34, 50, 59, 62, 64, 65, 65, 73, 77, 90, 95, 100, 103, 103, 104, 104, 105, 108, 110, 113, 117, 118, 124, 126, 126, 135, 138, 139, 142, 143, 147, 148, 150, 152, 156, 162, 165, 168, 172, 174, 180, 184, 190, 193, 194, 194, 195, 197, 201, 201, 202, 209, 215, 216, 220, 222, 229, 238, 243, 248, 308, 312, 327, 343, 355, 355, 362, 364, 365, 409, 416, 435, 445, 458, 465, 481, 484, 495, 526, 547, 624, 637, 725, 888, 908, 921, 959, 979, 1010, 1010, 1032, 1034, 1041, 1053, 1058], "q = (1/2, 0, 1/2)": [36, 43, 51, 53, 65, 71, 72, 76, 76, 82, 84, 89, 92, 93, 100, 104, 104, 108, 111, 112, 117, 118, 120, 122, 125, 132, 135, 135, 144, 146, 147, 151, 152, 153, 157, 157, 160, 164, 166, 170, 176, 179, 183, 184, 185, 193, 193, 198, 198, 199, 204, 208, 211, 215, 217, 222, 227, 230, 236, 239, 240, 308, 310, 327, 350, 352, 355, 358, 362, 365, 409, 417, 435, 438, 458, 464, 474, 490, 490, 533, 545, 627, 629, 725, 883, 910, 911, 958, 979, 1018, 1022, 1030, 1031, 1044, 1051, 1062]}, "dispersion_cm-1": {"(ζ, 0, 0)": {"ζ = 0": [0, 0, 0, 42, 55, 55, 61, 73, 77, 83, 92, 94, 103, 103, 104, 104, 104, 105, 109, "…", 1015, 1028, 1028, 1041, 1052, 1063], "ζ = 1/2*": [26, 28, 45, 49, 54, 59, 70, 71, 76, 83, 93, 96, 97, 98, 99, "…", 1024, 1040, 1043, 1051, 1058], "ζ = 1": [29, 29, 30, 40, 55, 55, 56, 80, 80, 86, 97, 98, 98, 99, 105, 105, 105, 106, 113, 113, "…", 1011, 1011, 1019, 1048, 1048, 1050, 1050]}, "(ζ, ζ, 0)": {"ζ = 0": [0, 0, 0, 42, 55, 55, 61, 73, 77, 83, 92, 94, 103, 103, 104, 104, 104, 105, 109, "…", 1015, 1028, 1028, 1041, 1052, 1063], "ζ = 1/4*": [21, 33, 37, 52, 56, 59, 61, 70, 75, 81, 91, 96, 97, 100, 103, "…", 1030, 1031, 1041, 1052, 1061], "ζ = 1/2": [30, 34, 50, 59, 62, 64, 65, 65, 73, 77, 90, 95, 100, 103, 103, "…", 1032, 1034, 1041, 1053, 1058]}, "(0, 0, ζ)": {"ζ = 0": [0, 0, 0, 42, 55, 55, 65, 73, 77, 83, 92, 92, 103, 104, 104, 104, 104, 105, 106, 109, 118, "…", 1015, 1028, 1028, 1041, 1041, 1052, 1064], "ζ = 1/2*": [38, 38, 43, 48, 60, 60, 72, 75, 81, 86, 86, 87, 89, 100, 100, 103, 105, 105, 115, 115, "…", 1020, 1021, 1021, 1046, 1046, 1050, 1057], "ζ = 1": [29, 29, 30, 40, 55, 55, 56, 80, 80, 86, 97, 98, 98, 99, 105, 105, 105, 106, 113, 113, "…", 1011, 1011, 1019, 1048, 1048, 1050, 1050]}}, "density_of_states": {"bin_width_cm-1": 100, "percent_of_modes": [15, 36, 13, 9, 9, 2, 2, 1, 1, 4, 7]}, "mean_frequency_cm-1": 322, "mean_frequency_by_element_cm-1": {"Sr": 126, "Si": 591, "O": 482, "Cl": 144}, "debye_temperature_of_the_mean_frequency_K": 618, "widest_gap_cm-1": 155, "branch_groups": [{"branches": 61, "range_cm-1": [0, 257], "kinetic_energy_percent": {"Cl": 39, "Sr": 39, "O": 17}}, {"branches": 2, "range_cm-1": [307, 313], "kinetic_energy_percent": {"O": 98}}, {"branches": 1, "range_cm-1": [326, 328], "kinetic_energy_percent": {"O": 98}}, {"branches": 6, "range_cm-1": [343, 379], "kinetic_energy_percent": {"O": 86, "Si": 11}}, {"branches": 2, "range_cm-1": [409, 417], "kinetic_energy_percent": {"O": 96}}, {"branches": 2, "range_cm-1": [432, 445], "kinetic_energy_percent": {"O": 71, "Si": 28}}, {"branches": 5, "range_cm-1": [458, 495], "kinetic_energy_percent": {"O": 69, "Si": 29}}, {"branches": 2, "range_cm-1": [519, 552], "kinetic_energy_percent": {"O": 66, "Si": 33}}, {"branches": 2, "range_cm-1": [624, 638], "kinetic_energy_percent": {"Si": 68, "O": 32}}, {"branches": 1, "range_cm-1": [723, 728], "kinetic_energy_percent": {"Si": 83, "O": 16}}, {"branches": 1, "range_cm-1": [883, 888], "kinetic_energy_percent": {"O": 80, "Si": 20}}, {"branches": 2, "range_cm-1": [908, 926], "kinetic_energy_percent": {"O": 70, "Si": 30}}, {"branches": 1, "range_cm-1": [957, 961], "kinetic_energy_percent": {"O": 70, "Si": 30}}, {"branches": 1, "range_cm-1": [979, 979], "kinetic_energy_percent": {"O": 82, "Si": 18}}, {"branches": 7, "range_cm-1": [1010, 1064], "kinetic_energy_percent": {"O": 67, "Si": 33}}], "zero_point_energy_meV_per_atom": 59.9, "vibrational_free_energy_meV_per_atom": {"50 K": 59, "100 K": 56, "200 K": 42, "298 K": 19, "600 K": -89, "1000 K": -288}, "vibrational_entropy_J_per_K_mol_atoms": {"50 K": 2.8, "100 K": 8.7, "200 K": 18.8, "298 K": 26.3, "600 K": 41.4, "1000 K": 53.5}, "isochoric_heat_capacity_J_per_K_mol_atoms": {"50 K": 5.5, "100 K": 11.7, "200 K": 17.3, "298 K": 19.9, "600 K": 23.1, "1000 K": 24.2}, "isochoric_specific_heat_at_298_K_J_per_g_K": 0.494, "mean_on_site_force_constant_N_per_m": {"Sr": 98, "Si": 740, "O": 306, "Cl": 51}, "rms_displacement_along_one_axis_at_298_K_Å": {"Sr": 0.103, "Si": 0.075, "O": 0.097, "Cl": 0.154}, "rms_displacement_along_one_axis_at_0_K_Å": {"Sr": 0.043, "Si": 0.041, "O": 0.058, "Cl": 0.065}, "rms_displacement_by_axis_at_298_K_Å": {"Sr": {"c": 0.118, "perpendicular to c": 0.094}, "Si": {"c": 0.081, "perpendicular to c": 0.072}, "O": {"c": 0.102, "perpendicular to c": 0.094}, "Cl": {"c": 0.186, "perpendicular to c": 0.135}}}, "ground_state": {"method": "r²SCAN", "program": "dft", "energy_above_hull_meV_per_atom": 0, "magnetic_order": "none"}, "notes_on_the_results": {"notes": ["The zone's boundary is listed only where a wave doubles the cell. The softest mode there has 75% of its kinetic energy on Sr and 15% on Cl. Sr moves furthest."]}, "run_times": {"this_property": ["r²SCAN single point (32 atoms, 24 k-points): 22 s on 4 vCPUs (AMD EPYC).", "r²SCAN single point, 117 runs: from 12 s (32 atoms, 24 k-points) to 36 s (64 atoms, 12 k-points) on 16 vCPUs, summing to 47 min.", "r²SCAN DFPT permittivity and Born charges with their ground state (32 atoms, 3×3×3 k-mesh, further k-points of its own for the field's response): 23 s on 16 vCPUs (AMD EPYC).", "phonopy, phonon spectrum and thermal properties from given force constants (32 atoms): 14 s on 4 vCPUs (AMD EPYC).", "phonopy, phonon density of states from given force constants (32 atoms): 6 s on 4 vCPUs (AMD EPYC).", "phonopy, phonon dispersion from given force constants (32 atoms): 2 s on 4 vCPUs (AMD EPYC).", "Together these used 13 vCPU-hours."]}}